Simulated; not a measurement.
{"formula": "CdSnF6", "space_group": "R-3", "property": "infrared spectrum", "method": {"name": "r²SCAN, from the harmonic vibrations at Γ and the Born charges", "program": "dft", "known_error": "In our tests of r²SCAN on 200 measured infrared and Raman lines of 41 crystals, half of the frequencies were within 1.6% and nine in ten within 7%, soft ones worst, but no intensity was compared with a measurement."}, "notes": ["By symmetry, the optical modes are 3Ag + 3Eg, seen in Raman spectra alone; and 4Au + 4Eu, seen in infrared spectra alone.", "Only a few kinds of bond are examined in naming a mode's motion, so it may also stretch others.", "The lines are at their harmonic, transverse frequencies. Stability away from Γ wasn't calculated. Intensities are areas, averaged over directions and for a mole of the formula as it's written. A relative one has the largest as 100, and is null where symmetry forbids the line. Brackets give the direction of the field that is absorbed. Only the main shares of the kinetic energy are given.", "The values leave out spin–orbit coupling.", "The remaining notes are on the crystal's structure and ground state.", "The gap of a halide in r²SCAN is typically 25 to 35% too narrow, by our tests."], "values": {"infrared_active_lines": 8, "strongest_line_cm-1": 551, "its_intensity_km_per_mol": 674, "total_intensity_km_per_mol": 1715, "highest_polar_longitudinal_frequency_cm-1": 628, "lines": [{"frequency_cm-1": 108, "symmetry": "Eg", "relative_intensity": null, "raman_active": true, "kinetic_energy": "F 100%", "motion": "turns SnF₆ groups"}, {"frequency_cm-1": 116, "symmetry": "Eu (⊥ c)", "relative_intensity": 15, "raman_active": false, "kinetic_energy": "F 60%, Cd 34%"}, {"frequency_cm-1": 123, "symmetry": "Au (∥ c)", "relative_intensity": 10, "raman_active": false, "kinetic_energy": "F 53%, Cd 43%"}, {"frequency_cm-1": 158, "symmetry": "Eu (⊥ c)", "relative_intensity": 7, "raman_active": false, "kinetic_energy": "F 61%, Sn 20%, Cd 19%", "motion": "bends SnF₆ groups"}, {"frequency_cm-1": 193, "symmetry": "Ag", "relative_intensity": null, "raman_active": true, "kinetic_energy": "F 100%", "motion": "turns SnF₆ groups"}, {"frequency_cm-1": 203, "symmetry": "Au (∥ c)", "relative_intensity": 18, "raman_active": false, "kinetic_energy": "F 77%, Sn 23%", "motion": "bends SnF₆ groups"}, {"frequency_cm-1": 249, "symmetry": "Ag", "relative_intensity": null, "raman_active": true, "kinetic_energy": "F 100%", "motion": "bends SnF₆ groups"}, {"frequency_cm-1": 264, "symmetry": "Eg", "relative_intensity": null, "raman_active": true, "kinetic_energy": "F 100%", "motion": "bends SnF₆ groups"}, {"frequency_cm-1": 275, "symmetry": "Au (∥ c)", "relative_intensity": 0, "raman_active": false, "kinetic_energy": "F 55%, Cd 25%, Sn 21%", "motion": "bends SnF₆ groups"}, {"frequency_cm-1": 280, "symmetry": "Eu (⊥ c)", "relative_intensity": 41, "raman_active": false, "kinetic_energy": "F 62%, Sn 25%", "motion": "bends SnF₆ groups"}, {"frequency_cm-1": 456, "symmetry": "Eg", "relative_intensity": null, "raman_active": true, "kinetic_energy": "F 100%", "motion": "stretches Sn–F antisymmetrically"}, {"frequency_cm-1": 551, "symmetry": "Eu (⊥ c)", "relative_intensity": 100, "raman_active": false, "kinetic_energy": "F 84%, Sn 15%", "motion": "stretches Sn–F antisymmetrically"}, {"frequency_cm-1": 555, "symmetry": "Au (∥ c)", "relative_intensity": 62, "raman_active": false, "kinetic_energy": "F 82%, Sn 17%", "motion": "stretches Sn–F antisymmetrically"}, {"frequency_cm-1": 603, "symmetry": "Ag", "relative_intensity": null, "raman_active": true, "kinetic_energy": "F 100%", "motion": "stretches Sn–F symmetrically"}]}, "structure": {"cell": {"a": 5.287, "c": 14.849}, "sites": [["Cd", "3a", 0, 0, 0], ["Sn", "3b", 0, 0, 0.5], ["F", "18f", 0.0158, 0.3109, 0.5775]], "relaxed_in": "r²SCAN", "starting_structure": "a calculated one from the Materials Project"}, "ground_state": {"method": "r²SCAN", "program": "dft", "energy_above_hull_meV_per_atom": 0, "magnetic_order": "none"}, "notes_on_the_results": {"notes": ["The Born charges, as means over directions and each element's atoms, are 2.44 for Cd, 3.80 for Sn and −1.04 for F. A line's dipole needn't follow from the mean Born charges, since their principal values run from −1.70 to −0.68 for F."]}, "run_times": {"this_property": ["r²SCAN DFPT Γ-point phonons, permittivity and Born charges with their ground state (8 atoms, 98 k-points, further k-points of its own for the field's response): 18 s on 16 vCPUs (AMD EPYC)."]}}